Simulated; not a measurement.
{"series": "one dangling bond's passivants (at H198, a dangling bond on O, backed by two Hf) in a stack of amorphous HfO₂ on monolayer WS₂, by the passivant", "what_changes": "the passivant", "about": "These values are gathered from the members' own records, and the series may have further members that aren't given here. A pair of members is compared in the methods that have both. The methods disagree on it if two put it in opposite orders, each by more than any stated margin, and it's otherwise too close to tell if one is within that margin. Signs are counted likewise. A percentage is null where the mean size is within the margin. Agreement between methods doesn't show that they're right.", "quantities": [{"quantity": "the energy that passivation takes up, in eV, with atoms exchanged with their elements and the Fermi level at mid-gap in monolayer WS₂", "methods_and_checks": ["Plane-wave PAW DFT, with waves that fade out about a cutoff of 510 eV and end at 561, the one k-point (¼, ¼, ¼) and 0.01 eV of Gaussian smearing. The meta-GGA r²SCAN and the screened hybrid HSE06 each relaxed all the atoms, at a fixed lattice. In this stack r²SCAN has rVV10 and HSE06 has D3(BJ), and the others have no dispersion. In the model that corrects for periodic images, the sheet has its bulk crystal's permittivities over one layer's spacing, and a further 0.6 Å of vacuum, with smoothed edges, parts it from the insulator on each side. That width was fitted to the far atoms' potentials in 58 charged states of such stacks with glasses, and in five with h-BN. The learned potential PET-MAD proposed the forms. Each defect is in its lowest held charge, and a group such as OH is whole unless a note says otherwise. A layer's band edges are calculated apart, in the same functional on a k-mesh, and lined up by the potential at its inner atoms. They are the bulk material's, and lack a thin layer's confinement, though a monolayer's are those of the lone sheet. A crystal's have r²SCAN's shift from spin–orbit coupling, which nothing else has, and a glass's lie in the tails of its bands. Against 10 measured activation energies of H₂'s reaction with dangling bonds and of the H's loss, with zero-point terms, HSE06 was 0.35 eV off on average (16% of their size). That missed our marks, but beat predicting no change between like cases. The others' mean misses were: HISS 0.36 eV (17%), r²SCAN 0.39 eV (18%). At the Si and Ge of a channel, its barriers counted from H₂ in the gas were on average 0.33 eV too low (21%), and its energies to free an H atom 0.48 eV too high (18%). Some of the measured barriers count from H₂ dissolved in the oxide, which could move that first error by 0.1 eV (6%) either way. Those are all in Si, SiGe, SiC or SiO₂, and no other material's, passivant's or step's energy was checked. r²SCAN's anharmonic X–H stretches were on average 2.6% from 12 measured ones, some of them on free surfaces. That failed our check, as it did no better between like cases than predicting no change. Against 10 measured levels of dangling bonds at Si and SiC under SiO₂, HSE06 was 0.58 eV off on average (28% of the gap). That failed our check, as it did no better between like cases than predicting no change. On Si its +1/0 levels were on average 0.31 eV too low (28%), and its 0/−1 levels 0.13 eV too high (12%). On SiC those of a C adatom over a second-layer C, which may not be the measured centre, were 2.01 eV too high (62%). Against 46 measured levels of main-group defects in bulk crystals, placed in the middle of such stacks' channels, HSE06 gave a value for 43, and was 0.13 eV off on average (7% of the gap). That missed our marks, but beat predicting no change between like cases. Against 24 measured levels of transition metals placed likewise, HSE06 was 0.18 eV off on average (13% of the gap). That passed our check. Against 9 measured levels in insulators, which are less surely assigned, HSE06 gave a value for 7, and was 0.54 eV off on average (8% of the insulator's calculated gap), mostly too low. That missed our marks, but beat predicting no change between like cases. Against 36 measured valence offsets at insulators, HSE06 was 0.73 eV off on average (36% of their size), mostly too low. That missed our marks, but beat predicting no change between like cases. HSE06's isotropic hyperfine couplings were a median of 22% from 9 measured ones. That missed our marks, but beat predicting no change between like cases."], "members": [{"member": "Cl in place of the O", "note": "At mid-gap HSE06 has the charge −1 when bare, and 0 with the passivant.", "HSE06": -0.33, "HISS": -0.06, "r²SCAN": 0.05}, {"member": "F in place of the O", "note": "At mid-gap HSE06 has the charge −1 when bare, and 0 with the passivant.", "HSE06": -2.48, "HISS": -2.73, "r²SCAN": -2.34}, {"member": "H", "note": "At mid-gap HSE06 has the charge −1 when bare, and 0 with the passivant.", "HSE06": -2.02, "HISS": -2.13, "r²SCAN": -1.77}], "agreement": {"margin": 0.05, "all methods": {"on_each_member's_sign": {"agree": 2, "disagree": 0, "too_close_to_tell": 1}, "on_each_pair's_order": {"agree": 3, "disagree": 0}}, "HISS against HSE06": {"on_each_member's_sign": {"agree": 3, "disagree": 0}, "on_each_pair's_order": {"agree": 3, "disagree": 0}, "mean_difference": -0.03, "mean_absolute_difference_as_percent_of_the_mean_size": 13.0, "mean_absolute_difference_in_changes_between_members_as_percent_of_their_mean_size": 24.2}, "r²SCAN against HSE06": {"on_each_member's_sign": {"agree": 2, "disagree": 0, "too_close_to_tell": 1}, "on_each_pair's_order": {"agree": 3, "disagree": 0}, "mean_difference": 0.257, "mean_absolute_difference_as_percent_of_the_mean_size": 15.9, "mean_absolute_difference_in_changes_between_members_as_percent_of_their_mean_size": 11.2}}}]}